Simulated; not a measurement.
{"formula": "BaMgRhZn2", "space_group": "P4/mmm", "property": "electric field gradients and quadrupole couplings", "method": {"name": "r²SCAN", "program": "dft", "known_error": "In our tests on 74 crystals, 83 quadrupole couplings of various elements lay typically 10% from the measured ones, and within 25% four times in five, though small ones can be far off."}, "notes": ["The gradients are for atoms at rest. Vzz is the tensor's principal value of largest size. A coupling is the size of eQVzz/h, for the isotope's tabulated quadrupole moment Q (Stone, IAEA, INDC(NDS)-0833, 2021)."], "caution": "Some of these results are doubtful; see the notes after them.", "structure": {"cell": {"a": 4.939, "c": 4.924}, "sites": [["Ba", "1a", 0, 0, 0], ["Mg", "1c", 0.5, 0.5, 0], ["Rh", "1d", 0.5, 0.5, 0.5], ["Zn", "2e", 0, 0.5, 0.5]], "relaxed_in": "r²SCAN", "starting_structure": "a calculated one from the Alexandria database"}, "values": {"sites": {"Ba": {"Vzz_1e21_V_per_m2": -1.22, "asymmetry": 0.0, "isotope": "137Ba", "quadrupole_coupling_size_MHz": 6.98, "highest_NQR_line_MHz": 3.49}, "Mg": {"Vzz_1e21_V_per_m2": -3.59, "asymmetry": 0.0, "isotope": "25Mg", "quadrupole_coupling_size_MHz": 17.3, "highest_NQR_line_MHz": 5.19}, "Rh": {"Vzz_1e21_V_per_m2": 5.38, "asymmetry": 0.0}, "Zn": {"Vzz_1e21_V_per_m2": -11.9, "asymmetry": 0.1, "Vzz_axis": "at right angles to c (towards a neighbouring Rh)", "isotope": "67Zn", "quadrupole_coupling_size_MHz": 35.1, "highest_NQR_line_MHz": 10.5}}}, "ground_state": {"method": "r²SCAN", "program": "dft", "energy_above_hull_meV_per_atom": 48, "magnetic_order": "none"}, "notes_on_the_results": {"notes": ["Among the atoms of Zn, Vzz lies along 2 different directions.", "At Ba, Mg and Rh, a coarser mesh of k-points may change the gradient by up to a quarter, or by 0.04 × 10²¹ V/m² where it is small."]}, "run_times": {"this_property": ["r²SCAN single point with electric field gradients, 2 runs (5 atoms): 19 s (1,458 k-points) and 31 s (3,168 k-points) on 4 vCPUs (AMD EPYC)."]}}